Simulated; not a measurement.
{"material": "Fm-3m Rh(110) on Im-3m Mo(110)", "family": "joints between two conductors", "design": {"substrate": "Mo", "film": "Rh", "fit": 1}, "method": "One abrupt interface between two stoichiometric slabs in vacuum, at 0 K, with the film strained to the substrate. Indices are on the axes of each space group's standard setting. Each crystal was relaxed beforehand in r²SCAN+rVV10 in VASP. The learned potential PET-MAD ranked its faces and endings, and with D3 chose the arrangement, and but for magnetic metals and some other magnets set the film's thinning and inner displacements and each slab's far face, which DFT holds as they are. r²SCAN+rVV10 in our DFT code (PAW, 480 eV, dipole correction) relaxed up to 6 Å on each side of the interface, and the same atoms of each slab alone, for up to three pairs of endings. The values are those of the pair with the highest work of separation less the cost of its two cuts, which is the potential's less what the bare slabs gain in DFT.", "check_against_measurements": {"summary": "The works were compared with published values for 30 pairs. The 6 pairs of solid elements, whose values rest on estimated surface energies, were 0.27 J/m² off (root mean square), but the 24 of a metal on a carbide, nitride or boride, mostly measured as liquid drops and then raised by 28% (the median by which the solid metals' calculated surface energies exceed their liquids' measured surface tensions), were 1.3 J/m² too high on average, and their differences hardly beat predicting none (1.15 against 1.26 J/m²). The work functions of 41 faces, nearly all of elements, were 0.31 eV off, and 0.11 eV too low on average. Works between other compounds, and the distance, are unchecked. About a fifth of the library was added after this comparison: most of its magnets, ordered alloys and semimetals, every crystal of over 24 atoms, and those with Pr, Nd or a noble gas.", "properties": {"work of separation": {"bar": "missed, with an error in a change of 1.18 J/m², against a bar of 0.45 and 1.44 for predicting no change", "least_change_taken_as_resolved": "1.45 J/m²"}, "contact potential": {"bar": "missed, with an error in a change of 0.41 eV, against a bar of 0.30 and 0.82 for predicting no change", "least_change_taken_as_resolved": "0.45 eV"}}}, "warnings": ["Nothing tests how far the two crystals would react in time, or whether this interface could be grown. Other faces, endings or oxygen contents can give very different values."], "substrate": {"formula": "Mo", "space_group": "Im-3m", "lattice_lengths_A": [3.149, 3.149, 3.149], "face": "(110)", "cells_in_the_ending": 1, "outer_planes_before_relaxing": "Mo, Mo at 2.2 Å", "bare_work_function_eV": 4.67}, "film": {"formula": "Rh", "space_group": "Fm-3m", "lattice_lengths_A": [3.795, 3.795, 3.795], "face": "(110)", "cells_in_the_ending": 1, "outer_planes_before_relaxing": "Rh, Rh at 1.3 Å, Rh at 2.7 Å", "note": "The lattice lengths are the unstrained crystal's, and the bare levels the strained film's.", "bare_work_function_eV": 4.53}, "fit": "2 cells of Rh(110) on 3 of Mo(110), with [1-10] along [1-1-1], in 21.0 Å² and 36 atoms; the film is strained by +1.6% and +1.6% in the plane and −0.7% along its normal", "values": {"work_of_separation_J_per_m2": 5.34, "shortest_distance_across_A": 2.49, "contact_potential_eV": -0.14}, "standard_errors": {}, "definitions": {"work_of_separation_J_per_m2": "The energy to part the interface into two relaxed slabs, with the film still strained.", "shortest_distance_across_A": "The shortest distance between an atom of the substrate and one of the film.", "contact_potential_eV": "The film's work function less the substrate's, on the bare faces that join."}, "search": ["the learned potential PET-MAD, with D3's dispersion, relaxed 32 placings, and has a work of separation of 5.50 J/m² for this one"], "other_endings": [], "bonding": "shortest distance across 2.49 Å (Rh–Mo, the film's atom first); contacts within 1.17 times their covalent radii and 0.7 Å of both atoms' shortest: Rh–Mo 28.5 per nm² at 2.49–2.70 Å", "structure": {"cell_A": [[2.727, 0.0, 0.0], [0.0, 7.713, 0.0], [0.0, 0.0, 38.4]], "symbols": "Mo Mo Mo Mo Mo Mo Mo Mo Mo Mo Mo Mo Mo Mo Mo Mo Mo Mo Rh Rh Rh Rh Rh Rh Rh Rh Rh Rh Rh Rh Rh Rh Rh Rh Rh Rh", "substrate_atoms": 18, "positions_from_the_learned_potential_A": [[0.91, 1.29, 7.51], [2.73, 7.71, 9.63], [0.91, 1.29, 11.85], [0.01, 7.7, 14.06], [0.91, 1.28, 16.22], [2.63, 0.03, 18.4], [2.73, 3.86, 7.51], [1.82, 2.57, 9.63], [0.0, 3.86, 11.85], [1.81, 2.58, 14.07], [0.01, 3.88, 16.33], [1.91, 2.54, 18.4], [1.82, 6.43, 7.51], [0.91, 5.14, 9.63], [1.82, 6.43, 11.85], [0.91, 5.14, 14.07], [1.8, 6.4, 16.33], [0.91, 5.14, 18.66], [0.91, 3.21, 30.89], [2.27, 1.29, 29.72], [0.91, 3.22, 28.37], [2.27, 1.29, 27.01], [0.91, 3.22, 25.72], [2.27, 1.29, 24.38], [0.93, 3.22, 23.06], [2.27, 1.29, 21.73], [0.76, 3.2, 20.47], [0.91, 7.07, 30.89], [2.27, 5.14, 29.72], [0.91, 7.07, 28.37], [2.27, 5.14, 27.01], [0.91, 7.07, 25.72], [2.27, 5.14, 24.38], [0.89, 7.06, 23.06], [2.27, 5.14, 21.69], [1.06, 7.09, 20.48]], "relaxed_positions_A": [[0.91, 1.29, 7.51], [2.73, 7.71, 9.63], [0.91, 1.29, 11.85], [0.0, 7.7, 14.06], [0.91, 1.29, 16.22], [2.63, 0.04, 18.41], [2.73, 3.86, 7.51], [1.82, 2.57, 9.63], [0.0, 3.86, 11.85], [1.81, 2.58, 14.06], [0.02, 3.87, 16.32], [1.91, 2.53, 18.41], [1.82, 6.43, 7.51], [0.91, 5.14, 9.63], [1.82, 6.43, 11.85], [0.91, 5.14, 14.07], [1.8, 6.42, 16.32], [0.91, 5.14, 18.63], [0.91, 3.21, 30.93], [2.27, 1.29, 29.76], [0.91, 3.22, 28.41], [2.27, 1.29, 27.05], [0.91, 3.21, 25.76], [2.27, 1.29, 24.41], [0.93, 3.21, 23.09], [2.27, 1.29, 21.71], [0.75, 3.24, 20.49], [0.91, 7.07, 30.93], [2.27, 5.14, 29.76], [0.91, 7.07, 28.41], [2.27, 5.14, 27.05], [0.91, 7.07, 25.76], [2.27, 5.14, 24.42], [0.89, 7.07, 23.09], [2.27, 5.14, 21.74], [1.06, 7.05, 20.5]], "largest_force_eV_per_A": 0.061}, "run_times": ["structure search with the learned potential PET-MAD and D3 (36 atoms): 64 s on 16 vCPUs (Intel Xeon).", "r²SCAN+rVV10 relaxation of a slab in our DFT code, 3 runs (18 to 36 atoms): 29 to 104 s each on 16 vCPUs (AMD EPYC, Intel Xeon).", "r²SCAN+rVV10 single point of a slab in our DFT code, 3 runs (18 to 36 atoms): 14 to 122 s each on 16 vCPUs (AMD EPYC, Intel Xeon)."]}